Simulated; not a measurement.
{"formula": "BaTe4O9", "space_group": "C2/c", "property": "relaxed structure and ground state", "method": {"name": "PBEsol", "program": "dft", "in_general": "The crystal is relaxed with density functional theory in a plane-wave PAW code, using PBEsol, a GGA functional, with spin. DFT starts from a learned potential's guess (PET-MAD or PET-OMat) where that lies near the starting structure, and from the starting structure too where the guess goes far. A few collinear magnetic orders are tried wherever a moment survives, and the relaxation keeps the starting symmetry unless such an order lowers it. All this is at 0 K, for perfectly ordered crystals, without zero-point energy, spin–orbit coupling, a Hubbard U or long-range dispersion forces."}, "structure": {"cell": {"a": 19.635, "b": 4.469, "c": 22.982, "beta": 111.93}, "sites": [["Ba", "8f", 0.21, 0.1935, 0.1592], ["Te", "8f", 0.0403, 0.3441, 0.6536], ["Te", "8f", 0.0854, 0.3605, 0.5116], ["Te", "8f", 0.1138, 0.1516, 0.2827], ["Te", "8f", 0.1966, 0.0068, 0.4524], ["O", "8f", 0.0063, 0.4888, 0.0564], ["O", "8f", 0.0595, 0.2479, 0.1822], ["O", "8f", 0.092, 0.2497, 0.7482], ["O", "8f", 0.1142, 0.2702, 0.4345], ["O", "8f", 0.1269, 0.2901, 0.6397], ["O", "8f", 0.1342, 0.2773, 0.0306], ["O", "8f", 0.1687, 0.0894, 0.8624], ["O", "8f", 0.2039, 0.2139, 0.2755], ["O", "8f", 0.235, 0.1917, 0.5509]], "relaxed_in": "PBEsol", "starting_structure": "a measured one from the Crystallography Open Database", "before_relaxation": {"space_group": "C2/c", "cell": {"a": 19.535, "b": 4.51, "c": 23.302, "beta": 112.96}, "sites": [["Ba", "8f", 0.2089, 0.2107, 0.1594], ["Te", "8f", 0.0375, 0.3275, 0.6524], ["Te", "8f", 0.0836, 0.3452, 0.5083], ["Te", "8f", 0.1106, 0.1676, 0.2807], ["Te", "8f", 0.1973, 0.0111, 0.4479], ["O", "8f", 0.006, 0.4947, 0.0564], ["O", "8f", 0.0568, 0.2752, 0.182], ["O", "8f", 0.0871, 0.2217, 0.7457], ["O", "8f", 0.112, 0.2554, 0.4341], ["O", "8f", 0.125, 0.2687, 0.6415], ["O", "8f", 0.1365, 0.3125, 0.0308], ["O", "8f", 0.1646, 0.0807, 0.8602], ["O", "8f", 0.2016, 0.2295, 0.2758], ["O", "8f", 0.2388, 0.1763, 0.5533]]}}, "values": {"volume_Å3_per_atom": 16.7, "density_g_per_cm3": 5.62, "formation_energy_eV_per_atom": -1.414, "band_gap_eV": 2.99, "least_direct_gap_eV": 3.08, "magnetic_order": "none"}, "measured": ["Measured at an unlisted temperature: a = 19.535 Å, b = 4.510 Å, c = 23.302 Å and β = 112.96° (Johnston and Harrison, Journal of the American Chemical Society, 2002; COD 4114761). The relaxed volume is 1.0% smaller. In the measured cell, the relaxed fractional coordinates put every atom within 0.17 Å of its measured place."], "notes_on_the_results": {"notes": ["Relaxed BaTe₄O₉: space group C2/c, 56 atoms in the primitive cell, 16.70 Å³ per atom, 5.62 g/cm³", "Neighbours: Ba has 9 O at 2.64 to 3.21 Å [1 more O at 3.68 Å]. Te1 and Te3 have 4 O at 1.86 to 2.21 Å. Te2 has 4 O at 1.85 to 2.26 Å. Te4 has 4 O (2 at 1.92, 1 at 1.98 and 1 at 2.26 Å). O1 has 3 Te (1 at 1.98, 1 at 2.21 and 1 at 2.26 Å). O2 and O9 have 2 Te (1 at 1.92 to 1.93 and 1 at 2.20 to 2.26 Å) (101 to 120° apart) and 1 Ba at 3.20 to 3.21 Å. O3 and O4 have 2 Te at 1.92 to 2.09 Å (114 to 124° apart). O5 has 1 Te at 1.86 Å and 2 Ba at 2.64 and 2.76 Å. O6 has 1 Te at 1.85 Å and 1 Ba at 2.79 Å. O7 has 2 Te at 1.98 and 2.05 Å (132° apart) and 1 Ba at 2.78 Å. O8 has 1 Te at 1.86 Å and 3 Ba (1 at 2.72, 1 at 2.79 and 1 at 2.94 Å).", "Formation energy: −1.414 eV per atom, from bcc Ba (space group Im-3m), trigonal Te (space group P3_121) and O₂ molecules.", "Magnetism: no moments survive from a start with parallel spins.", "Band gap (PBEsol): 2.99 eV, indirect, from the zone-boundary point k = (0.5, 0.5, 0) to the zone-boundary point k = (1, 0, 0). The least direct gap is 3.08 eV, at a point near k = (0.6, 0.44, 0.19). Here k is in the reciprocal axes of the conventional cell."]}, "run_times": {"this_calculation": ["The learned potential PET-MAD, first guess at the structure, which DFT may not use (56 atoms): 16 s on 4 vCPUs (AMD EPYC).", "PBEsol single point, 2 runs (56 atoms): 26 s (60 k-points) and 40 s (12 k-points, spin-polarised) on 16 vCPUs.", "PBEsol relaxation (56 atoms, 12 k-points, 9 steps): 20 s on 16 vCPUs (AMD EPYC).", "PBEsol single point with band energies, 4 runs (56 atoms, 12 k-points): from 23 s (bands at 15 k-points) to 34 s (bands at 45 k-points) on 16 vCPUs, summing to 2.0 min.", "Together these used 56 vCPU-minutes."]}}